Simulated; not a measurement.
{"formula": "C7H12N12O4S", "space_group": "P-1", "property": "band gap", "method": {"name": "HSE06, without phonons or spin–orbit coupling, but for the values that name the coupling", "program": "dft", "known_error": ""}, "notes": ["Coordinates of k are in the reciprocal axes of the conventional cell."], "structure": {"cell": {"a": 7.162, "b": 7.681, "c": 13.054, "alpha": 81.56, "beta": 86.93, "gamma": 78.13}, "sites": [["C", "2i", 0.0037, 0.2487, 0.0244], ["C", "2i", 0.0481, 0.7503, 0.0802], ["C", "2i", 0.0754, 0.8046, 0.8805], ["C", "2i", 0.179, 0.3047, 0.1466], ["C", "2i", 0.2053, 0.5321, 0.5502], ["C", "2i", 0.2366, 0.8877, 0.8551], ["C", "2i", 0.3294, 0.8233, 0.4487], ["H", "2i", 0.0117, 0.208, 0.2735], ["H", "2i", 0.0985, 0.4813, 0.6023], ["H", "2i", 0.2193, 0.4701, 0.4793], ["H", "2i", 0.2556, 0.365, 0.9887], ["H", "2i", 0.2519, 0.9151, 0.6889], ["H", "2i", 0.3019, 0.8614, 0.0713], ["H", "2i", 0.2988, 0.968, 0.4241], ["H", "2i", 0.3418, 0.5094, 0.5876], ["H", "2i", 0.3509, 0.4163, 0.835], ["H", "2i", 0.3565, 0.7551, 0.3803], ["H", "2i", 0.4478, 0.7827, 0.5021], ["H", "2i", 0.4926, 0.5112, 0.8804], ["O", "2i", 0.1106, 0.8535, 0.6145], ["O", "2i", 0.2262, 0.2888, 0.3457], ["O", "2i", 0.3901, 0.4446, 0.8992], ["O", "2i", 0.4717, 0.4155, 0.3119], ["N", "2i", 0.036, 0.2308, 0.1939], ["N", "2i", 0.0445, 0.711, 0.2455], ["N", "2i", 0.0491, 0.3106, 0.8371], ["N", "2i", 0.1607, 0.3148, 0.0437], ["N", "2i", 0.1918, 0.7813, 0.2168], ["N", "2i", 0.1968, 0.8066, 0.1135], ["N", "2i", 0.3003, 0.9384, 0.7592], ["N", "2i", 0.3219, 0.3678, 0.1809], ["N", "2i", 0.3379, 0.356, 0.2835], ["N", "2i", 0.3437, 0.9359, 0.922], ["N", "2i", 0.4468, 0.0184, 0.7663], ["N", "2i", 0.4714, 0.016, 0.8642], ["S", "2i", 0.1203, 0.7683, 0.5149]], "relaxed_in": "r²SCAN+rVV10", "starting_structure": "a measured one from the Crystallography Open Database"}, "values": {"band_gap_eV": 3.55, "gap_type": "indirect", "valence_top_at": "zone-boundary point k = (0.5, 0, 0)", "conduction_bottom_at": "zone-boundary point k = (0, 0.5, 0)", "least_direct_gap_eV": 3.62, "least_direct_gap_at": "zone-boundary point k = (0.5, 0.5, 0)", "band_gap_with_spin_orbit_eV": 3.55}, "ground_state": {"method": "r²SCAN+rVV10", "program": "dft", "energy_above_hull_meV_per_atom": 336, "band_gap_eV": 2.72, "magnetic_order": "none"}, "notes_on_the_results": {"notes": ["Spin–orbit coupling doesn't change the gap in r²SCAN on this structure, and so is taken not to change HSE06's."]}, "run_times": {"this_property": ["HSE06 single point with band energies (72 atoms, 18 k-points, bands at 7 k-points): 83 s on 32 vCPUs (Intel Xeon).", "r²SCAN single point, 2 runs (72 atoms): 16 s (18 k-points) and 46 s (60 k-points) on 16 vCPUs (Intel Xeon).", "r²SCAN single point with band energies, 3 runs (72 atoms, 18 k-points): from 17 s (bands at 15 k-points) to 83 s (bands at 66 k-points) on 16 vCPUs, summing to 2.0 min.", "r²SCAN+SOC single point with band energies (72 atoms, 18 k-points, with a search for the band edges over many further k-points): 54 s on 16 vCPUs (Intel Xeon).", "Together these used 1.8 vCPU-hours.", "Of these, the runs added for a study of the band edges with spin–orbit coupling (methods run: r²SCAN, r²SCAN+SOC) used 62 vCPU-minutes.", "A calculation may also rest on runs that weren't added for it."]}}